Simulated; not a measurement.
{"formula": "LiAlMo2O8", "space_group": "P-1", "property": "Seebeck coefficient against doping and temperature", "of": {"carriers": "holes"}, "method": {"name": "Boltzmann equation at a constant relaxation time, on r²SCAN's bands with spin–orbit coupling", "program": "The DFT code and BoltzTraP2 26.3.1", "known_error": "In our only tests with gaps over 1 eV in r²SCAN, on three oxides and TiCoSb, whose gaps reach 2.2 eV, it fell short of all 14 measured coefficients, typically by a third."}, "notes": ["BoltzTraP2 interpolated the bands from 110 k-points that symmetry leaves distinct, and misses further points near the edges by about 5 meV.", "Each mass is that of one parabolic band with as many holes and the same conductivity or Seebeck coefficient.", "The values without an axis are for grains of all orientations side by side. In so low a symmetry the axes are the conductivity's principal ones, which are found anew at each doping and temperature.", "While one sign of carrier conducts, the coefficient depends on how the relaxation time changes with energy, and not on its length. The second set of values has scattering in proportion to the density of states, which in doped crystals missed measurements by more, nearly always falling short, and sometimes had the wrong sign.", "Doping only moves the Fermi level in the static crystal's bands, which is crude at 10²¹ per cm³. Phonon drag and polarons are left out, and whether the crystal can be so doped or so heated isn't calculated.", "The remaining notes are on the crystal's structure and ground state.", "In a wide-gap oxide of Ti, V, Nb, Ta, Mo or W, the gap in r²SCAN is typically 0 to 15% below the measured edge of absorption, by our tests."], "caution": "Some of these results are doubtful; see the notes after them.", "structure": {"cell": {"a": 6.626, "b": 7.024, "c": 7.184, "alpha": 90.93, "beta": 110.7, "gamma": 105.29}, "sites": [["Li", "2i", 0.2311, 0.0535, 0.2438], ["Al", "2i", 0.4089, 0.5995, 0.8243], ["Mo", "2i", 0.1776, 0.5322, 0.2855], ["Mo", "2i", 0.3328, 0.0771, 0.7893], ["O", "2i", 0.0912, 0.9854, 0.8361], ["O", "2i", 0.1202, 0.5536, 0.8433], ["O", "2i", 0.2514, 0.5396, 0.5477], ["O", "2i", 0.2498, 0.0762, 0.5356], ["O", "2i", 0.281, 0.774, 0.24], ["O", "2i", 0.3136, 0.3681, 0.2207], ["O", "2i", 0.4241, 0.3467, 0.8905], ["O", "2i", 0.4752, 0.8762, 0.8458]], "relaxed_in": "r²SCAN", "starting_structure": "a measured one from the Crystallography Open Database"}, "values": {"net_doping_per_cm3": [1e+18, 1e+19, 1e+20, 1e+21], "seebeck_coefficient_microvolt_per_K": {"300 K": [798, 599, 401, 208], "600 K": [860, 662, 463, 266], "900 K": [888, 690, 492, 293]}, "seebeck_coefficient_with_scattering_by_density_of_states_microvolt_per_K": {"300 K": [751, 553, 357, 179], "600 K": [846, 648, 450, 256], "900 K": [885, 686, 488, 291]}, "seebeck_coefficient_by_axis_microvolt_per_K": {"best conducting": {"300 K": [769, 571, 372, 174], "600 K": [874, 676, 478, 282], "900 K": [897, 699, 500, 300]}, "second": {"300 K": [830, 632, 434, 243], "600 K": [834, 635, 436, 234], "900 K": [865, 667, 469, 271]}, "third": {"300 K": [818, 619, 421, 225], "600 K": [875, 677, 478, 280], "900 K": [901, 703, 505, 306]}}, "conductivity_over_relaxation_time_1e18_per_ohm_m_s": {"300 K": [0.0022, 0.022, 0.22, 2.0], "600 K": [0.0016, 0.016, 0.16, 1.5], "900 K": [0.0013, 0.013, 0.13, 1.3]}, "conductivity_over_relaxation_time_by_axis_1e18_per_ohm_m_s": {"best conducting": {"300 K": [0.0032, 0.032, 0.32, 2.8], "600 K": [0.002, 0.02, 0.2, 2.0], "900 K": [0.0018, 0.018, 0.18, 1.7]}, "second": {"300 K": [0.0021, 0.021, 0.21, 2.0], "600 K": [0.0017, 0.017, 0.17, 1.6], "900 K": [0.0012, 0.012, 0.12, 1.2]}, "third": {"300 K": [0.0013, 0.013, 0.13, 1.2], "600 K": [0.0011, 0.011, 0.11, 1.1], "900 K": [0.00095, 0.0095, 0.095, 0.93]}}, "fermi_level_below_the_valence_band_top_eV": {"300 K": [-0.19, -0.13, -0.07, 0.0], "600 K": [-0.42, -0.3, -0.18, -0.06], "900 K": [-0.67, -0.49, -0.31, -0.13]}, "conductivity_mass_in_electron_masses": {"300 K": [13, 13, 13, 14], "600 K": [18, 18, 18, 18], "900 K": [22, 22, 22, 22]}, "seebeck_mass_in_electron_masses": {"300 K": [11, 11, 11, 10], "600 K": [8.5, 8.5, 8.5, 8.3], "900 K": [7.1, 7.1, 7.1, 6.9]}, "highest_power_factor_over_relaxation_time_1e10_W_per_m_K2_s": {"300 K": 8.6, "600 K": 11, "900 K": 11}, "doping_at_that_power_factor_per_cm3": {"300 K": 1e+21, "600 K": 1e+21, "900 K": 1e+21}, "seebeck_coefficient_at_that_power_factor_microvolt_per_K": {"300 K": 208, "600 K": 266, "900 K": 293}, "gap_of_these_bands_eV": 4.06}, "ground_state": {"method": "r²SCAN", "program": "dft", "energy_above_hull_meV_per_atom": 0, "magnetic_order": "none"}, "notes_on_the_results": {"notes": ["The holes are so heavy that they may hop rather than move in bands, which the calculation assumes.", "The bands have a gap of 4.06 eV, against a gap of 4.06 eV without spin–orbit coupling.", "Within 0.3 eV of their top, the valence bands have maxima at a point near k = (0.35, −0.53, 0.4) (2 valleys), at the zone-boundary point k = (−0.5, 0.5, 0.5) (one valley, 0.06 eV lower), at the zone-boundary point k = (0, 0.5, 0) (one valley, 0.07 eV lower), at a point near k = (0.03, −0.23, 0.1) (2 valleys, 0.13 eV lower) and further off at other points. Here k is in the reciprocal axes of the conventional cell. Valleys with a barrier of under 15 meV between them count as one.", "The highest power factor is sought among the dopings of 10¹⁷ to 10²¹ per cm³ that give the coefficient the carriers' own sign, and leave the Fermi level within 0.5 eV of the gap. At 300, 600 and 900 K it is still rising at one of those limits."]}, "run_times": {"this_property": ["r²SCAN+SOC single point with band energies, 2 runs (24 atoms, 36 k-points): 32 s (bands at 74 k-points) and 45 s (bands at 76 k-points) on 16 vCPUs (AMD EPYC).", "BoltzTraP2, band interpolation and Boltzmann transport (24 atoms, 25 bands, 110 irreducible k-points): 6 s on 4 vCPUs (AMD EPYC).", "BoltzTraP2, band interpolation and search for valleys (24 atoms, 25 bands, 110 irreducible k-points): 2 s on 4 vCPUs (AMD EPYC).", "Together these used 21 vCPU-minutes."]}}